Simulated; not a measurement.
{"formula": "In2S", "space_group": "P31m", "property": "electric field gradients and quadrupole couplings", "method": {"name": "r²SCAN+rVV10", "program": "dft", "known_error": "In our tests on 74 crystals, 83 quadrupole couplings of various elements lay typically 10% from the measured ones, and within 25% four times in five, though small ones can be far off."}, "notes": ["The gradients are for atoms at rest. Vzz is the tensor's principal value of largest size. A coupling is the size of eQVzz/h, for the isotope's tabulated quadrupole moment Q (Stone, IAEA, INDC(NDS)-0833, 2021). A site's number counts its element's sites in the structure's order.", "Spin–orbit coupling is left out, which can move the gradients at and beside In. In our tests it moved some heavy elements' by next to nothing, and Bi's in Bi₂Se₃ by over half."], "caution": "Some of these results are doubtful; see the notes after them.", "values": {"sites": {"In1": {"Vzz_1e21_V_per_m2": 4.39, "asymmetry": 0.93, "Vzz_axis": "towards a neighbouring S", "isotope": "115In", "quadrupole_coupling_size_MHz": 81.9, "highest_NQR_line_MHz": 12.6}, "In2": {"Vzz_1e21_V_per_m2": -8.81, "asymmetry": 0.67, "Vzz_axis": "at 22° to its shortest bond (to S)", "isotope": "115In", "quadrupole_coupling_size_MHz": 164, "highest_NQR_line_MHz": 26.4}, "S1": {"Vzz_1e21_V_per_m2": -2.23, "asymmetry": 0.0, "isotope": "33S", "quadrupole_coupling_size_MHz": 3.74, "highest_NQR_line_MHz": 1.87}, "S2": {"Vzz_1e21_V_per_m2": 1.18, "asymmetry": 0.0, "isotope": "33S", "quadrupole_coupling_size_MHz": 1.97, "highest_NQR_line_MHz": 0.987}}}, "structure": {"cell": {"a": 6.62, "c": 5.867}, "sites": [["In", "3c", 0.2916, 0, 0], ["In", "3c", 0.6303, 0, 0.4122], ["S", "1a", 0, 0, 0.5993], ["S", "2b", "1/3", "2/3", 0.7488]], "relaxed_in": "r²SCAN+rVV10", "starting_structure": "a guess, made by putting other elements into another crystal's structure, and relaxing or resizing it with learned potentials"}, "ground_state": {"method": "r²SCAN+rVV10", "program": "dft", "energy_above_hull_meV_per_atom": 79, "magnetic_order": "none"}, "notes_on_the_results": {"notes": ["By Löwdin's projections, In1's p orbital along the axis of Vzz holds 0.46 electrons, and the two across it 0.48 each on average; In2's p orbital along the axis of Vzz holds 0.53 electrons, and the two across it 0.44 each on average. These counts move charge from anions to cations, so they compare only between sites with like neighbours, and to about 0.03 electron. In our tests an imbalance of under 0.2 electron followed the gradient poorly.", "At S1 and S2, a coarser mesh of k-points may change the gradient by up to a quarter, or by 0.04 × 10²¹ V/m² where it is small.", "Where the asymmetry is near 1, Vzz's sign and axis say little.", "The remaining notes are on the crystal's structure and ground state.", "The crystal's relaxation began in space group P3 with 9 atoms in the primitive cell, and ended within 0.03 Å of the higher symmetry of space group P31m."]}, "run_times": {"this_property": ["r²SCAN+rVV10 single point with electric field gradients, 2 runs (9 atoms): 18 s (1,100 k-points) and 32 s (2,058 k-points) on 16 vCPUs.", "r²SCAN+rVV10 single point (9 atoms, 486 k-points): 10 s on 16 vCPUs (AMD EPYC).", "Together these used 16 vCPU-minutes."]}}